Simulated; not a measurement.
{"material": "MgPdSb", "structure_type": "space group F-43m", "space_group": "F-43m (216)", "method": "Plane-wave PAW DFT, on a perfect, fully ordered crystal. r²SCAN, PBEsol and RPBE each relaxed it at 0 K within its space group, and searched its primitive cell for a lower electronic or magnetic state. Each keeps its own lattice. The main method is r²SCAN, whose lattice and moments any further method takes, with no such search. Spin–orbit coupling is left out unless it's named. The linearised Boltzmann equation was solved with harmonic phonons and their couplings from density-functional perturbation theory. It leaves out thermal expansion, anharmonicity, defects, and scattering by other electrons or by spins. A mean resistivity is that of the mean conductivity. A mean free path is the Fermi surface's ρλ over the resistivity, unless it's weighted by the current.", "lab_check": "This method missed its lab check. At room temperature the main method differed from the measured phonon-limited resistivities of 10 compounds by a factor of 1.6 on average (7 too low). Studies of one compound can differ by 70%. It differed from 16 less certain values, most of which include defects' resistance, by a factor of 1.9 on average (15 too low).", "conventional_cell_by_method": {"r²SCAN": {"a_A": 6.2939}, "PBEsol": {"a_A": 6.267}, "RPBE": {"a_A": 6.409}}, "primitive_cell_in_r²SCAN": {"vectors_A": [[0.0, 3.147, 3.147], [3.147, 0.0, 3.147], [3.147, 3.147, 0.0]], "fractional_sites": [["Mg", 0.0, 0.0, 0.0], ["Pd", 0.25, 0.25, 0.25], ["Sb", 0.5, 0.5, 0.5]]}, "by_method": {"r²SCAN": {"resistivity_uohm_cm": {"295 K": 10.3, "373 K": 13.1, "673 K": 24.0}, "at_295_K": {"mean_free_path_nm": 11.1, "current_weighted_mean_free_path_nm": 11.8}, "on_the_0_K_Fermi_surface": {"electron_phonon_coupling": 0.357, "transport_coupling": 0.355, "log_mean_phonon_meV": 13.3, "squared_plasma_energy_eV2": 39.5}}, "PBEsol": {"resistivity_uohm_cm": {"295 K": 9.83, "373 K": 12.6, "673 K": 23.0}, "at_295_K": {"mean_free_path_nm": 11.5, "current_weighted_mean_free_path_nm": 12.1}, "on_the_0_K_Fermi_surface": {"electron_phonon_coupling": 0.333, "transport_coupling": 0.332, "log_mean_phonon_meV": 13.1, "squared_plasma_energy_eV2": 38.6}}, "RPBE": {"resistivity_uohm_cm": {"295 K": 12.3, "373 K": 15.7, "673 K": 28.7}, "at_295_K": {"mean_free_path_nm": 9.69, "current_weighted_mean_free_path_nm": 10.2}, "on_the_0_K_Fermi_surface": {"electron_phonon_coupling": 0.371, "transport_coupling": 0.37, "log_mean_phonon_meV": 12.1, "squared_plasma_energy_eV2": 34.6}}, "r²SCAN with spin–orbit coupling": {"resistivity_uohm_cm": {"295 K": 10.9, "373 K": 13.9, "673 K": 25.2}, "at_295_K": {"mean_free_path_nm": 10.8, "current_weighted_mean_free_path_nm": 11.6}, "on_the_0_K_Fermi_surface": {"electron_phonon_coupling": 0.362, "transport_coupling": 0.357, "log_mean_phonon_meV": 13.3, "squared_plasma_energy_eV2": 37.0}}}, "mean_resistivity_at_295_K": {"range_across_methods_as_percent_of_their_mean": 23.0, "over_copper's_in_the_same_functional": {"r²SCAN": 6.19, "PBEsol": 6.06, "RPBE": 6.59, "r²SCAN with spin–orbit coupling": 6.58}}, "convergence_in_r²SCAN_at_295_K": {"meshes": {"electrons": [16, 16, 16], "phonons": [4, 4, 4], "scattering": [16, 16, 16]}, "compared_with": {"electrons": [24, 24, 24], "phonons": [6, 6, 6], "scattering": [24, 24, 24]}, "largest_change_of_the_resistivity_along_an_axis_percent": 0.0}, "run_times": ["r²SCAN relaxation of the crystal, with a search for lower electronic states, in the DFT code (3 atoms): 27 s on 32 vCPUs (Intel Xeon).", "PBEsol relaxation of the crystal, with a search for lower electronic states, in the DFT code (3 atoms): 18 s on 32 vCPUs (AMD EPYC).", "RPBE relaxation of the crystal, with a search for lower electronic states, in the DFT code (3 atoms): 35 s on 32 vCPUs (AMD EPYC 9755).", "r²SCAN phonons and phonon-limited resistivity, in the DFT code, 3 runs (3 atoms): 36 to 118 s each on one H100.", "PBEsol phonons and phonon-limited resistivity, in the DFT code, 2 runs (3 atoms): 34 to 40 s each on one H100.", "RPBE phonons and phonon-limited resistivity, in the DFT code, 2 runs (3 atoms): 34 to 46 s each on one H100.", "r²SCAN with spin–orbit coupling phonons and phonon-limited resistivity, in the DFT code, 2 runs (3 atoms): 72 to 96 s each on one H100."]}